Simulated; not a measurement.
{"material": "amorphous Si₇₇P₂₃ oxide", "family": "silicate glasses and oxynitrides", "design": {"base": "Si", "second": "P", "second_percent": 23, "third": null, "third_percent": 0, "fourth": null, "fourth_percent": 0, "nitrogen": 0}, "nominal_atomic_percent": {"O": 67.9, "P": 7.38, "Si": 24.72}, "method": "One cell of this glass, which learned potentials quenched from the melt and DFT then relaxed. One cell's values scatter about the glass's. Springs kept the hot anions from pairing. So fast a quench leaves more disorder than a real glass has, and the composition may really crystallise or unmix. VASP then calculated the cells in r²SCAN+rVV10 at one k-point, without spin. A cell counts as relaxed if no force is over 0.15 eV/Å. A learned potential proposes how the ions follow a strain or a field, and directions in which it slides are pinned. That can leave one cell's modulus a fifth too high. The moduli are Voigt's averages, an upper bound. Neighbours are counted within 1.32 times the cation's usual distance to its three nearest anions, and their means are over the cations. The mean bond length averages each kind of bond's median. The formation energy is from the elements' crystals and molecules, whose runs had their own cutoff and k-meshes, with no correction. The electrons' responses are plain r²SCAN's. The spectrum is of independent electrons on a finer mesh, with the empty bands raised by HSE06's shift. Tauc's line is fitted where α is 30,000 to 200,000 per cm, and no gap is given where it ends well below the cells' lowest transitions. The index is at 633 nm, from ε∞ in a finite field, with that spectrum's dispersion.", "check_against_measurements": {"summary": "Against measurements on dense films and bulk glasses of oxides and oxynitrides, this method's mean error, and its root-mean-square error in a change, were: density 1% low and 5% (45 cases); Young's modulus 18% low and 21% (29 cases); index 1% high and 3% (34 cases); dielectric constant κ 3% low and 37% (76 cases); Tauc gap 13% low and 23% (31 cases, and 1 with no value). Over amorphous materials of all sorts, they were 1% high and 2% for 50 bond lengths, and 1% high and 13% for 53 coordination numbers. No formation energy or thermal conductivity was compared.", "properties": {"density": {"bar": "met", "least_change_taken_as_resolved": "12%"}, "Young's modulus": {"bar": "missed, with an error in a change of 21% (23% among films), against a bar of 11% and 64% for predicting no change", "least_change_taken_as_resolved": "26%"}, "refractive index": {"bar": "missed, with an error in a change of 4.1% among films, against a bar of 3.5% and 19% for predicting no change", "least_change_taken_as_resolved": "7%"}, "dielectric constant κ": {"bar": "missed, with an error in a change of 37% (45% among films), against a bar of 15% and 90% for predicting no change", "least_change_taken_as_resolved": "57%"}, "Tauc gap": {"bar": "missed, with an error in a change of 23%, against a bar of 9% and 39% for predicting no change", "least_change_taken_as_resolved": "26%"}, "mean bond length": {"bar": "missed, with an error in a change of 2.7% among films, against a bar of 2% and 22% for predicting no change", "least_change_taken_as_resolved": "4%"}, "mean coordination number": {"bar": "missed, with an error in a change of 13% (15% among films), against a bar of 10% and 69% for predicting no change", "least_change_taken_as_resolved": "17%"}}}, "atoms_in_the_cell": {"O": 70, "P": 8, "Si": 25}, "density_g_per_cm3": 2.403, "youngs_modulus_gpa": 59.671, "mean_coordination": 4.03, "mean_bond_length_angstrom": 1.606, "formation_energy_ev_per_atom": -2.783, "bulk_modulus_gpa": 33.534, "shear_modulus_gpa": 24.792, "failures": [], "structure_from_the_learned_potential": {"cubic_cell_side_angstrom": 11.252, "positions_angstrom": {"O": [[1.639, 10.556, 0.045], [9.385, 10.006, 4.87], [0.465, 2.719, 10.275], [7.981, 5.959, 6.263], [0.49, 6.117, 5.632], [0.647, 9.133, 9.374], [3.159, 6.694, 1.456], [5.533, 7.207, 6.101], [7.145, 10.679, 8.164], [9.697, 3.807, 6.59], [3.982, 8.58, 11.231], [3.772, 8.926, 8.675], [4.938, 2.674, 5.523], [4.247, 0.066, 1.342], [10.154, 7.489, 4.596], [7.555, 4.159, 8.083], [9.768, 1.139, 6.113], [7.554, 8.198, 7.531], [6.704, 1.672, 3.798], [4.802, 0.082, 3.945], [5.12, 4.197, 7.629], [2.195, 1.754, 5.294], [5.954, 3.793, 9.892], [10.477, 6.625, 2.267], [9.511, 1.614, 11.114], [0.638, 2.263, 7.187], [7.972, 6.109, 2.017], [8.843, 8.467, 2.64], [1.285, 8.07, 0.248], [0.405, 2.208, 3.503], [3.959, 2.298, 2.756], [2.321, 0.319, 3.142], [10.545, 9.648, 0.153], [3.204, 2.269, 7.428], [8.073, 10.078, 0.537], [6.137, 6.142, 8.887], [3.158, 1.676, 10.878], [7.416, 3.531, 5.498], [0.43, 11.15, 4.847], [1.405, 6.705, 3.412], [7.115, 10.45, 3.351], [0.659, 3.867, 1.474], [5.747, 4.089, 3.49], [9.808, 4.203, 11.211], [2.845, 4.193, 9.233], [7.601, 8.131, 4.925], [10.843, 4.692, 3.817], [5.649, 1.586, 0.013], [5.832, 1.667, 7.761], [1.982, 4.067, 6.196], [4.591, 10.815, 7.135], [2.859, 6.601, 10.011], [4.61, 10.914, 10.183], [9.557, 2.921, 2.224], [3.372, 8.826, 6.047], [3.91, 7.222, 3.972], [0.868, 5.308, 10.476], [9.12, 7.657, 0.356], [6.19, 8.862, 9.758], [3.135, 6.271, 6.297], [3.265, 4.786, 3.082], [0.018, 0.335, 9.283], [6.633, 0.11, 5.687], [10.751, 10.162, 7.133], [2.006, 10.571, 7.625], [9.704, 2.184, 8.584], [8.841, 9.077, 9.601], [4.922, 3.996, 1.023], [7.459, 3.199, 0.703], [1.322, 5.888, 8.129]], "P": [[9.055, 7.081, 1.89], [1.991, 2.601, 6.544], [2.052, 5.394, 9.441], [6.195, 4.707, 8.677], [0.782, 9.437, 10.932], [6.379, 0.164, 4.131], [4.279, 0.807, 11.191], [9.024, 9.177, 11.175]], "Si": [[2.902, 6.374, 3.011], [6.074, 0.154, 7.217], [5.977, 3.175, 0.125], [9.028, 2.961, 0.694], [6.225, 3.027, 4.577], [8.187, 4.419, 6.589], [1.672, 5.677, 6.537], [10.978, 3.492, 2.77], [10.36, 10.901, 5.741], [4.44, 3.829, 2.556], [11.159, 6.326, 3.984], [4.664, 9.294, 9.978], [7.136, 7.347, 6.233], [4.023, 7.404, 5.577], [3.836, 0.701, 2.773], [1.271, 1.031, 4.112], [8.994, 8.556, 4.255], [3.395, 9.767, 7.354], [7.42, 9.182, 8.773], [10.562, 1.66, 9.87], [4.779, 2.703, 7.125], [0.551, 10.4, 8.334], [2.823, 7.486, 0.133], [0.174, 4.026, 11.189], [10.204, 2.356, 7.081]]}}, "structure_relaxed_by_dft": {"cubic_cell_side_angstrom": 11.267, "positions_angstrom": {"O": [[1.63, 10.548, 0.055], [9.409, 10.021, 4.876], [0.459, 2.724, 10.286], [7.979, 5.969, 6.262], [0.488, 6.103, 5.634], [0.653, 9.148, 9.377], [3.144, 6.691, 1.451], [5.534, 7.218, 6.093], [7.159, 10.683, 8.168], [9.717, 3.825, 6.616], [3.968, 8.589, 11.239], [3.783, 8.941, 8.678], [4.948, 2.678, 5.542], [4.265, 0.091, 1.336], [10.165, 7.495, 4.601], [7.559, 4.183, 8.101], [9.793, 1.154, 6.108], [7.548, 8.198, 7.551], [6.712, 1.691, 3.81], [4.836, 0.082, 3.942], [5.124, 4.191, 7.656], [2.202, 1.756, 5.314], [5.977, 3.846, 9.919], [10.484, 6.635, 2.264], [9.523, 1.603, 11.124], [0.645, 2.272, 7.201], [7.989, 6.108, 2.033], [8.847, 8.469, 2.65], [1.277, 8.067, 0.23], [0.429, 2.222, 3.515], [3.987, 2.306, 2.779], [2.344, 0.325, 3.153], [10.557, 9.629, 0.134], [3.206, 2.268, 7.447], [8.102, 10.097, 0.532], [6.12, 6.166, 8.864], [3.125, 1.655, 10.883], [7.43, 3.527, 5.529], [0.444, 11.17, 4.852], [1.399, 6.701, 3.412], [7.166, 10.499, 3.363], [0.656, 3.881, 1.476], [5.755, 4.112, 3.515], [9.812, 4.194, 11.231], [2.847, 4.194, 9.253], [7.615, 8.159, 4.947], [10.837, 4.694, 3.817], [5.621, 1.61, 11.232], [5.844, 1.662, 7.78], [2.0, 4.064, 6.209], [4.604, 10.825, 7.128], [2.851, 6.602, 10.019], [4.598, 10.929, 10.198], [9.577, 2.905, 2.227], [3.368, 8.834, 6.051], [3.902, 7.233, 3.969], [0.866, 5.304, 10.48], [9.112, 7.667, 0.371], [6.192, 8.884, 9.782], [3.137, 6.276, 6.294], [3.266, 4.79, 3.087], [0.031, 0.336, 9.299], [6.649, 0.124, 5.692], [10.766, 10.194, 7.142], [2.014, 10.59, 7.626], [9.717, 2.173, 8.591], [8.844, 9.072, 9.619], [4.935, 4.002, 1.036], [7.464, 3.174, 0.707], [1.328, 5.879, 8.136]], "P": [[9.062, 7.087, 1.901], [1.999, 2.603, 6.56], [2.05, 5.392, 9.45], [6.196, 4.73, 8.684], [0.78, 9.435, 10.935], [6.407, 0.182, 4.138], [4.264, 0.814, 11.193], [9.036, 9.18, 11.187]], "Si": [[2.897, 6.377, 3.01], [6.088, 0.151, 7.223], [5.983, 3.189, 0.12], [9.036, 2.943, 0.7], [6.235, 3.044, 4.598], [8.203, 4.433, 6.608], [1.677, 5.674, 6.54], [10.994, 3.489, 2.775], [10.383, 10.925, 5.741], [4.454, 3.841, 2.571], [11.168, 6.326, 3.99], [4.661, 9.309, 9.991], [7.136, 7.359, 6.242], [4.023, 7.414, 5.576], [3.86, 0.707, 2.779], [1.288, 1.037, 4.121], [9.007, 8.573, 4.266], [3.403, 9.783, 7.355], [7.421, 9.188, 8.789], [10.578, 1.657, 9.882], [4.785, 2.697, 7.146], [0.56, 10.422, 8.339], [2.818, 7.486, 0.127], [0.168, 4.029, 11.204], [10.222, 2.365, 7.089]]}}, "run_times": ["melt and quench on the learned potential PET-MAD-S 1.6, 3 runs (103 atoms): 3,433 to 6,116 s each on 4 vCPUs (AMD EPYC, Intel Xeon).", "r²SCAN+rVV10 relaxation in VASP, 6 runs (96 to 103 atoms): 302 to 518 s each on 16 vCPUs (AMD EPYC, Intel Xeon).", "r²SCAN response to a field in VASP, 4 runs (96 to 103 atoms): 743 to 1,644 s each on 16 vCPUs (AMD EPYC).", "r²SCAN response to a field in VASP (again, by damped steps, as the Born charges had missed their sum rule), 2 runs (103 atoms): 1,352 to 1,549 s each on 16 vCPUs (AMD EPYC).", "r²SCAN+rVV10 force constants in VASP, 4 runs (96 to 103 atoms): 463 to 589 s each on 16 vCPUs (AMD EPYC, Intel Xeon).", "r²SCAN+rVV10 elastic constants in VASP, 6 runs (96 to 103 atoms): 597 to 911 s each on 16 vCPUs (AMD EPYC).", "HSE06 levels in VASP, 4 runs (96 to 103 atoms): 113 to 162 s each on 16 vCPUs (AMD EPYC).", "r²SCAN optical spectrum in VASP, 4 runs (96 to 103 atoms): 437 to 812 s each on 16 vCPUs (AMD EPYC, Intel Xeon).", "melt and quench on the learned potential PET-MAD-S 1.6 (with VASP's single points, to correct its pressure), 3 runs (96 to 103 atoms): 4,314 to 6,406 s each on 4 vCPUs (AMD EPYC)."]}